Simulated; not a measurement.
{"formula": "Cu2MnGe", "space_group": "P4/mmm", "property": "optical response and colour of a metal", "method": {"name": "r²SCAN", "program": "dft", "known_error": "In our tests on 21 metals, its reflectance near 633 nm missed the measured one by 4 percentage points in the median, but by 19 to 28 in copper, TiN and AuAl₂, and in an earlier test by 38 in VN."}, "notes": ["The spectrum is that of independent particles, without local fields or spin–orbit coupling. The free electrons' damping isn't calculated, but taken as 0.1 eV. The transitions between bands are smeared by 0.1 eV, and their lifetimes, which would smooth peaks and dips, are left out.", "A reflectance is a flat surface's at normal incidence, and the colour is that of its mirror reflection in daylight. They and ε are means over polarisations. The film is free-standing and has that mean ε, and the sunlight is AM1.5G. The sphere is far smaller than the wavelength, and a value for a range is a mean over photon energy.", "r²SCAN puts the filled d bands of Cu too high, so any transitions from them begin too low, in a true metal by some tenths of an eV. These are the figures of the magnetic order that is given, and can change much with that order. The plasma energy and colour can be far off if the moments are false.", "The lowest plasmon is taken as the first energy at which ε₁ rises through zero with an ε₂ under 2, or under 5 if that zero is sharp. The strongest peak of energy loss can lie far higher. Over 8 eV ε₁ often grazes zero, so the plasmon can be many eV wide, and another zero could have counted. Its energy hasn't been tested against measurement.", "The remaining notes are on the crystal's structure and ground state.", "r²SCAN can give a metal moments that are too large, or that the real one lacks, and can choose the wrong order."], "structure": {"cell": {"a": 3.695, "c": 3.801}, "sites": [["Cu", "2e", 0, 0.5, 0.5], ["Mn", "1a", 0, 0, 0], ["Ge", "1c", 0.5, 0.5, 0]], "relaxed_in": "r²SCAN", "starting_structure": "a calculated one from the Alexandria database"}, "values": {"unscreened_plasma_energy_of_free_electrons_eV": 4.79, "least_unscreened_plasma_energy_over_polarisations_eV": 4.32, "polarisation_of_plasmon_and_onset": "along c", "lowest_plasmon_eV": 16.72, "interband_onset_eV": null, "reflectance_percent": {"450 nm": 52, "550 nm": 60, "633 nm": 59, "650 nm": 59}, "permittivity_at_633_nm": {"ε1": -3.8, "ε2": 23}, "interband_ε2": {"0.5 eV": 41, "0.75 eV": 45, "1 eV": 61, "1.25 eV": 38, "1.5 eV": 28, "2 eV": 22, "3 eV": 15, "5 eV": 9.4}, "plasmonic_quality_−ε1/ε2_at_633_nm": 0.17, "colour_CIELAB": {"L*": 81, "a*": -1, "b*": 6, "C*": 6}, "sunlight_absorbed_by_an_opaque_piece_percent": 37, "daylight_through_a_10_nm_film_percent": 22, "width_of_hyperbolic_range_eV": 0.0, "absorption_of_a_small_sphere_in_water_um2_per_um3": {"400 to 700 nm": 16, "700 to 1350 nm": 4.2}, "mean_interband_ε2_from_800_to_2500_nm": 44}, "ground_state": {"method": "r²SCAN", "program": "dft", "energy_above_hull_meV_per_atom": 14, "magnetic_order": "antiferromagnetic"}, "notes_on_the_results": {"notes": ["The free electrons' plasma energy is 4.79 eV (4.3 across c and 5.6 along c). The plasmon is given for light polarised along c, where the crystal conducts best. That polarisation's ε₁ first rises through zero at 0.82 eV, but with an ε₂ of 37 that is too damped to count as a plasmon. The lowest zero that is sharp, or has little loss, is the plasmon at 16.72 eV.", "Up to 8 eV, the mean ε₂ of the transitions between bands has a local peak of 61 at 1.0 eV. For light polarised along c, the ε₂ of the transitions between bands is already over 1 at 0.3 eV, the lowest energy that is looked at, so no onset is given. A clear window, in which it stays under 1 just above the plasmon, is looked for only where the plasmon lies under 5 eV.", "The absorption of a small sphere of it in water has no strong, clear peak between 0.5 and 5 eV, but rises to 56 μm² per μm³ by 5 eV. The sphere's plasmon needs ε₁ near −3.5 and a small ε₂.", "From 3.84 eV to 4.36 eV, ε₁ is negative for one polarisation and positive for another, and that is the widest of several such stretches. But to count as hyperbolic it has to be larger in size than ε₂ in both, and no such range is 0.05 eV wide. Within that stretch it comes nearest at 4.00 eV, where ε is −1.9 + 8.3i across c and 0.71 + 9.7i along c."]}, "run_times": {"this_property": ["r²SCAN single point with independent-particle optics (8 atoms, 882 k-points, 441-point k-mesh for the optics, 112 bands, k·p interpolation between the k-points, spin-polarised): 2.0 min on 4 vCPUs (AMD EPYC)."]}}